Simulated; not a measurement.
{"title": "Diffusion of Be through RuAl, by Ru vacancies", "series": ["Be in intermetallic compounds, on a host atom's site", "Guests in RuAl, on the Ru site"], "method": "Plane-wave PAW DFT in our DFT code, in a neutral periodic cell of the ideal crystal, of fixed size, at 0 K, with no zero-point energy or spin–orbit coupling. The learned potential PET-MAD-S 1.6 proposed starting structures, and gives none of the values. r²SCAN relaxed them with quicker settings: a 2×2×2 k-mesh, a smearing of 0.2 eV, coarser grids, larger cores for a host's late metals, and plane waves that fade out around 390 eV. r²SCAN's energies are single points at those structures, on a 5×5×5 mesh (interpolated from a coarser one) with that cutoff at 450 eV and a search for lower electronic and magnetic states, and are extrapolated from a smearing of 0.1 eV to none. PBEsol, RPBE and optB86b-vdW gave single points on the coarse mesh, with spin only where r²SCAN has moments and with those structures stretched to each one's own lattice, and take r²SCAN's correction for the mesh.", "search": "The potential found 9 forms and tried 41 paths between them. r²SCAN then made 10 relaxations, screened the saddles that could matter by single points, and made 6 climbing-image elastic bands, from bent starts. No saddle's vibrations were calculated. The search allows one vacancy, within 5.4 Å of the guest, and at most one host atom on a wrong site, so it leaves out clusters of vacancies. This is diffusion through the perfect lattice, while in a real film grain boundaries are often much faster.", "definitions": "The migration barrier is the highest saddle of the lowest path found on which the guest can travel without end, over the defect's lowest form. The pair has to travel as a whole, so the vacancy must also get round the guest, or leave it and come back. A binding energy is positive where the two attract. The activation energies are the highest saddle over the lone guest on its site, with and without the cost of making the vacancy, and hold at low temperature while few guests are paired. But where a vacancy costs less than the binding energy, most guests on these sites are paired in equilibrium, so the one with equilibrium vacancies counts from the pair, and equals the migration barrier. Clusters aren't allowed for. A guest that prefers another sort of site has to pay that difference too. A removed host atom goes to a reservoir at either of two limits. Each is where the host meets that pure element (hexagonal close-packed Ru; face-centred cubic Al) or, if that comes first, where the other element's vacancies cost nothing. Each method has its own limits, which are named as in r²SCAN. These are outer bounds, which ignore antisites, the host's other compounds and any that the guest would form. A relaxation volume is by how much the defect would swell a free crystal, and directions are on the conventional cell's three axes.", "known_errors": "Against measurements, the main method's activation energies with equilibrium vacancies, taken at a pure element's chemical potential or midway between the two and not at these records' narrower limits, were 51% off on average (2.25 eV, and at worst 101% too high, for Mo in MoSi₂) for 10 cases in TiC, ZrC, NbC, NiAl, MoSi₂, TiSi₂, CoSi₂ and TiN, and 9 were too high. That misses our mark for the values. The other functionals erred alike. The cell's size and the search's limits explain a part. The rest, which wasn't tested, is probably that real samples are off stoichiometry, and diffuse by clusters of defects or along boundaries. So diffusion in a real film may be many decades faster. The barrier wasn't checked apart from the other terms. In tests, a final mesh 1.6 times as dense moved 9 barriers by 0.01 eV on average (0.4% of their size, and 0.03 eV at most), and 21 vacancies' formation energies by 0.03 eV on average (1.4% of their size, and 0.13 eV at most). Cells of twice the size moved 14 barriers by 0.09 eV on average (3.0% of their size, and 0.39 eV at most), and 12 vacancies' formation energies by 0.07 eV on average (2.3% of their size, and 0.29 eV at most). VASP in our DFT code's place moved 7 barriers by 0.01 eV on average (0.3% of their size, and 0.02 eV at most), and 4 vacancies' formation energies by 0.01 eV on average (0.3% of their size, and 0.02 eV at most). The search can miss a lower path or form. Of 53 routes that a test searched again, twice as hard and with other potentials, 4 ended with a saddle or a resting form over 0.1 eV lower, and 2 with one that much higher, by up to 23% of the barrier. Binding energies are less sure in proportion. The denser mesh moved 7 of them by 0.03 eV on average (9% of their size, and 0.06 eV at most), and the larger cells moved 10 by 0.04 eV (10%, and 0.14 eV at most).", "doubts": ["Some of these results are doubtful; see the notes after them."], "host": {"name": "RuAl", "structure": "CsCl type", "space_group": "Pm-3m (221)", "r²SCAN lattice constants, Å": [2.983, 2.983, 2.983], "r²SCAN bulk modulus, GPa": 220, "supercell": "108 sites, at least 12.66 Å from their images", "formation energy, eV per atom": {"r²SCAN": -0.71, "PBEsol": -0.63, "RPBE": -0.63, "optB86b-vdW": -0.63}, "r²SCAN mean Bader charges, e": {"Ru": -2.12, "Al": 2.12}, "r²SCAN chemical potentials, in eV from the pure elements'": {"Ru-rich": {"Ru": 0.0, "Al": -1.42}, "Al-rich": {"Ru": -1.42, "Al": 0.0}}}, "values": {"migration barrier, eV": {"r²SCAN": 2.39, "PBEsol": 2.46, "RPBE": 2.19, "optB86b-vdW": 2.3}, "vacancy's formation energy, eV": {"against pure Ru": {"r²SCAN": 1.78, "PBEsol": 1.76, "RPBE": 1.62, "optB86b-vdW": 1.69}, "Ru-rich": {"r²SCAN": 1.78, "PBEsol": 1.76, "RPBE": 1.62, "optB86b-vdW": 1.69}, "Al-rich": {"r²SCAN": 0.35, "PBEsol": 0.51, "RPBE": 0.35, "optB86b-vdW": 0.44}}, "activation energy with equilibrium vacancies, eV": {"Ru-rich": {"r²SCAN": 3.87, "PBEsol": 3.95, "RPBE": 3.55, "optB86b-vdW": 3.72}, "Al-rich": {"r²SCAN": 2.45, "PBEsol": 2.69, "RPBE": 2.28, "optB86b-vdW": 2.47}}, "binding energy of the lowest pair, eV": {"r²SCAN": 0.29, "PBEsol": 0.28, "RPBE": 0.26, "optB86b-vdW": 0.27}, "activation energy at a fixed concentration of vacancies, eV": {"r²SCAN": 2.1, "PBEsol": 2.18, "RPBE": 1.93, "optB86b-vdW": 2.03}, "r²SCAN binding energy of a pair 5.17 Å apart, partly with the quicker settings, eV": 0.13, "the path's highest hop that moves the guest": {"in which": "the guest moves 3.42 Å", "its top over the lowest pair, eV": {"r²SCAN": 2.05, "PBEsol": 2.07, "RPBE": 1.9, "optB86b-vdW": 1.95}}, "directions": "That barrier is for travel in all three dimensions.", "agreement": "r²SCAN, PBEsol, RPBE and optB86b-vdW put the migration barrier from 2.19 to 2.46 eV, a spread of 11% of r²SCAN's value."}, "rates": {"about": "Each is log₁₀ of a rate in s⁻¹, as ν exp(−E/kT) with that functional's energy. ν is 3.6 THz, the frequency in a sine-shaped well of the limiting hop's r²SCAN height, length and mass. That leaves out the entropy and the number of equivalent hops, which can add two or more decades, and an error of 0.1 eV is 0.75 decades at 400 °C.", "one pair's passages over the highest saddle": {"100 °C": {"r²SCAN": -19.7, "PBEsol": -20.7, "RPBE": -17.1, "optB86b-vdW": -18.6}, "400 °C": {"r²SCAN": -5.3, "PBEsol": -5.9, "RPBE": -3.9, "optB86b-vdW": -4.7}, "800 °C": {"r²SCAN": 1.3, "PBEsol": 1.0, "RPBE": 2.3, "optB86b-vdW": 1.7}}}, "the lowest form, in r²SCAN": {"form": "The guest is on a site of Ru, 0.22 Å from its centre. Empty site: Ru (3.2 Å from the guest).", "guest's nearest atoms' distances, Å": {"Al": [2.56, 2.56, 2.56, 2.56, 2.77, 2.77, 2.77, 2.77], "Ru": [2.69, 2.87, 2.87, 2.87, 2.87]}, "guest's Bader charge, e": 0.64, "guest's Bader volume, Å³": 7.6, "guest's moment, μB": 0.0, "relaxation volume, Å³": -2.6, "atoms around the guest (x y z from it, Å)": "Al -1.54 -1.54 -1.34; Al -1.54 1.54 -1.34; Al 1.55 1.54 -1.34; Al 1.55 -1.54 -1.34; Ru 0.00 0.00 -2.69; Al -1.52 1.52 1.74; Al 1.53 1.52 1.74; Al -1.52 -1.53 1.74; Al 1.53 -1.53 1.74; Ru 0.00 2.86 0.23; Ru -2.86 0.00 0.23; Ru 0.00 -2.86 0.23; Ru 2.86 0.00 0.23"}, "the highest saddle, in r²SCAN": {"on a hop in which": "an atom of Ru moves 2.93 Å", "that atom's nearest atoms' distances, Å": {"Al": [2.37, 2.37, 2.38, 2.39]}, "guest's nearest atoms' distances, Å": {"Al": [2.57, 2.58, 2.58, 2.58, 2.71, 2.71, 2.73, 2.73], "Ru": [2.71, 2.84, 2.86, 2.94, 2.95]}, "guest's Bader charge, e": 0.63, "guest's Bader volume, Å³": 7.5, "guest's moment, μB": 0.0, "relaxation volume, Å³": 0.8, "atoms around the guest (x y z from it, Å)": "Al -1.56 1.54 -1.36; Al 1.56 1.54 -1.36; Al -1.53 -1.55 -1.38; Al 1.53 -1.55 -1.38; Al -1.67 1.50 1.52; Ru 0.00 0.01 -2.71; Al 1.67 1.50 1.52; Al -1.51 -1.47 1.72; Al 1.51 -1.47 1.72; Ru 0.00 -2.83 0.21; Ru 0.00 2.85 0.22; Ru -2.94 -0.05 0.14; Ru 2.94 -0.05 0.14"}, "path": {"about": "Energies here are r²SCAN's with the quicker settings, over form A, which is the lowest with the final ones. These hops can be repeated without end, and each round advances the guest by 1.72 Å along [1 1 -1] on average.", "forms": {"A": {"energy, eV": 0.0, "form": "The guest is on a site of Ru, 0.22 Å from its centre. Empty site: Ru (3.2 Å from the guest)."}, "B": {"energy, eV": 0.2, "form": "The guest is on a site of Ru, 0.03 Å from its centre. Empty site: Ru (4.2 Å from the guest)."}}, "hops": [{"from": "A", "to": "B", "in which": "an atom of Ru moves 2.93 Å", "top, eV": 2.32}, {"from": "B", "to": "A", "in which": "an atom of Ru moves 2.93 Å", "top, eV": 2.32}, {"from": "A", "to": "A", "in which": "the guest moves 3.42 Å", "top, eV": 2.02}]}, "notes_on_the_results": {"doubts": ["A host atom's hop limits the path, and atoms can take wrong sites well under its top. Cycles with two host atoms on wrong sites weren't tried, so the barrier is an upper bound."]}, "run_times": ["r²SCAN relaxation of the perfect supercell, in our DFT code (108 atoms): 33 s on 16 vCPUs (AMD EPYC).", "r²SCAN single points at the full cutoff, on the fine mesh with a search for lower electronic states, and on the coarse mesh, in our DFT code, 2 runs (107 to 108 atoms): 848 to 963 s each on 16 vCPUs (AMD EPYC).", "single points in PBEsol, RPBE, optB86b-vdW, in our DFT code, 2 runs (107 to 108 atoms): 70 to 76 s each on 8 vCPUs (AMD EPYC).", "relaxations of a reference crystal or molecule in each functional, in our DFT code, 8 runs (1 to 2 atoms): 5 to 18 s each on 8 vCPUs (AMD EPYC, Intel Xeon).", "a search for forms and paths with the learned potential PET-MAD-S 1.6, which only proposes structures (107 atoms): 657 s on 8 vCPUs (AMD EPYC).", "a stretch of the search for the lowest path, which is many r²SCAN relaxations and elastic bands, in our DFT code (107 atoms): 104 s on one H100.", "r²SCAN single points at the full cutoff, on the fine mesh with a search for lower electronic states, and on the coarse mesh, in our DFT code, 5 runs (107 to 108 atoms): 45 to 51 s each on one H100.", "single points in PBEsol, RPBE, optB86b-vdW, in our DFT code, 2 runs (107 to 108 atoms): 10 to 38 s each on one H100.", "a search for single sites' forms with the learned potential PET-MAD-S 1.6, which only proposes structures, 2 runs (107 to 108 atoms): 75 to 161 s each on 4 vCPUs (AMD EPYC).", "r²SCAN relaxations of one site, in our DFT code, 2 runs (107 to 108 atoms): 52 to 70 s each on 8 vCPUs (AMD EPYC, Intel Xeon 6975P-C)."]}